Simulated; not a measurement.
{"formula": "CsTlMnBr4", "space_group": "P2_1/m", "property": "Bader charges", "method": {"name": "r²SCAN+U+rVV10 (U = 1.7 eV on Mn), with Bader's analysis of the density", "program": "our DFT code", "known_error": "In our tests on over 100 crystals, our DFT code's and VASP's mean charges of an element differed by 0.01 e in the median, and by about 0.3 e at most, in perchlorates, where our DFT code's match a calculation with all the electrons."}, "notes": ["A Bader charge is not an oxidation state: in a salt it's usually smaller, and in an alloy it also counts how the atoms share the space.", "Our own script averages the atoms' charges, and gives any maximum of the density on a bond between two like atoms of a non-metal or metalloid to those atoms.", "The values leave out spin–orbit coupling.", "The remaining notes are on the crystal's structure and ground state.", "In our tests on five chlorides and bromides, the gap in r²SCAN with a U was up to 1.5 eV too narrow.", "With spin–orbit coupling a gap in r²SCAN+U+rVV10 is usually too narrow, so it needn't be nearer the real one than the gap without.", "r²SCAN+U+rVV10 can choose the wrong magnetic order, or give one to a crystal that really has none."], "values": {"mean_charges_e": {"Cs": 0.86, "Tl": 0.7, "Mn": 1.27, "Br": -0.71}, "mean_basin_volumes_Å3": {"Cs": 39.6, "Tl": 31.7, "Mn": 14.1, "Br": 39.6}}, "structure": {"cell": {"a": 6.689, "b": 7.555, "c": 10.518, "beta": 113.39}, "sites": [["Cs", "2e", 0.1831, 0.25, 0.4119], ["Tl", "2e", 0.3188, 0.25, 0.9743], ["Mn", "2e", 0.6823, 0.25, 0.7939], ["Br", "2e", 0.8903, 0.25, 0.0513], ["Br", "2e", 0.8933, 0.25, 0.6466], ["Br", "4f", 0.4397, 0.5148, 0.7358]], "relaxed_in": "r²SCAN+U+rVV10 (U = 1.7 eV on Mn)", "starting_structure": "a calculated one from the Alexandria database"}, "ground_state": {"method": "r²SCAN+U+rVV10", "program": "our DFT code", "energy_above_hull_meV_per_atom": 45, "magnetic_order": "antiferromagnetic"}, "run_times": {"this_property": ["Our DFT code, r²SCAN+U+rVV10 single point with Bader charges (14 atoms, 80 k-points, spin-polarised): 60 s on 16 vCPUs (Intel Xeon)."]}}